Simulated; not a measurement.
{"formula": "TiNb12In3", "space_group": "Pmmm", "property": "orbital make-up of the electronic states", "method": {"name": "r²SCAN, with Löwdin's projections of the states", "program": "our DFT code", "known_error": "In our tests on 61 crystals, our DFT code and VASP agreed within 0.05 eV on a centre and 1 point on a share nine times in ten, but another choice of orbitals often changes a share by 10 to 60% of itself, and typically moves a centre by 0.1 eV, or by 0.3 for an early metal's d and 0.7 for a metal's p."}, "notes": ["Our DFT code projects the states on free atoms' orbitals, made orthogonal by Löwdin's method, and our own script averages over energy, so counts and shares are approximate.", "A shell's centre is the mean energy of the middle 80% of its filled states, over all its element's atoms, and its marks are the means around their 10% and 90% points. Its count includes its share of the bonds, so a formally empty shell has one too.", "Energies are from the Fermi level, and states are counted down to −17 eV. A shell may have gaps between its marks, so its centre is a mean and needn't be a level. Weight in a distant band can pull a mark far out, and the centre too.", "Densities of states are of both spins, and are converged to about 5%, except beside narrow peaks and in dips. Those at the Fermi level are averaged over about 0.1 eV, so beside a steep edge they take in its tail.", "The rest of the states lies in shells that aren't named, such as most elements' outer s, or in no orbital, as between the atoms. Most metals' empty p shells aren't projected on, so their neighbours' counts and shares take in part of that weight.", "These states are calculated without spin–orbit coupling, which would split In 5p."], "values": {"filled_shells": {"Ti 3d": {"electrons_per_atom": 2.7, "centre_eV": -1.24, "lower_mark_eV": -2.8, "upper_mark_eV": -0.2}, "Nb 4d": {"electrons_per_atom": 4.3, "centre_eV": -1.71, "lower_mark_eV": -3.6, "upper_mark_eV": -0.3}, "In 5s": {"electrons_per_atom": 1.0, "centre_eV": -6.47, "lower_mark_eV": -7.3, "upper_mark_eV": -3.4}, "In 5p": {"electrons_per_atom": 2.3, "centre_eV": -2.53, "lower_mark_eV": -4.2, "upper_mark_eV": -0.7}}, "states_at_the_fermi_level_per_eV_per_atom": 1.22, "mean_states_per_eV_per_atom_in_ranges_from_the_fermi_level": {"−1.5 to 0 eV": 1.14, "−0.3 to 0 eV": 1.34, "0 to 0.3 eV": 1.14, "0 to 1.5 eV": 0.67}, "shares_at_the_fermi_level_percent": {"Nb 4d": 80, "Ti 3d": 6, "In 5p": 5, "the rest": 8}, "states_at_the_fermi_level_per_eV_per_atom_of_its_element": {"Ti 3d": 1.12, "Nb 4d": 1.3, "In 5s": 0.031, "In 5p": 0.35}}, "structure": {"cell": {"a": 5.273, "b": 5.306, "c": 10.585}, "sites": [["Ti", "1a", 0, 0, 0], ["Nb", "2k", 0.2409, 0.5, 0], ["Nb", "2l", 0.249, 0.5, 0.5], ["Nb", "2s", 0.5, 0, 0.1213], ["Nb", "2s", 0.5, 0, 0.3748], ["Nb", "4u", 0, 0.2426, 0.2455], ["In", "1c", 0, 0, 0.5], ["In", "2t", 0.5, 0.5, 0.2496]], "relaxed_in": "r²SCAN", "starting_structure": "a calculated one from the Alexandria database"}, "ground_state": {"method": "r²SCAN", "program": "our DFT code", "energy_above_hull_meV_per_atom": 18, "magnetic_order": "none"}, "notes_on_the_results": {"notes": ["Within 1.5 eV of the Fermi level the density of states, per eV and atom and averaged over about 0.1 eV, is highest (1.36) at −0.20 eV. Within 1.5 eV of the Fermi level it is lowest (0.48) at +0.55 eV."]}, "run_times": {"this_property": ["Our DFT code, r²SCAN single point with density of states (16 atoms, 196 k-points, 1,183-point k-mesh for the density of states): 48 s on 16 vCPUs (AMD EPYC)."]}}